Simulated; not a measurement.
{"formula": "InGaF4", "space_group": "C2/c", "property": "infrared spectrum", "method": {"name": "r²SCAN, from the harmonic vibrations at Γ and the Born charges", "program": "dft", "known_error": "In our tests of r²SCAN on 200 measured infrared and Raman lines of 41 crystals, half of the frequencies were within 1.6% and nine in ten within 7%, soft ones worst, but no intensity was compared with a measurement."}, "notes": ["By symmetry, the optical modes are 7Ag + 8Bg, seen in Raman spectra alone; and 9Au + 9Bu, seen in infrared spectra alone.", "Only a few kinds of bond are examined in naming a mode's motion, so it may also stretch others.", "The lines are at their harmonic, transverse frequencies. Stability away from Γ wasn't calculated. Intensities are areas, averaged over directions and for a mole of the formula as it's written. A relative one has the largest as 100, and is null where symmetry forbids the line. Brackets give the direction of the field that is absorbed. Only the main shares of the kinetic energy are given.", "The remaining notes are on the crystal's structure and ground state.", "The gap of a halide in r²SCAN is typically 25 to 35% too narrow, by our tests."], "caution": "Some of these results are doubtful; see the notes after them.", "values": {"infrared_active_lines": 18, "strongest_line_cm-1": 519, "its_intensity_km_per_mol": 350, "total_intensity_km_per_mol": 1826, "highest_polar_longitudinal_frequency_cm-1": 597, "lines": [{"frequency_cm-1": 14, "symmetry": "Bu (⊥ b)", "relative_intensity": 17, "raman_active": false, "kinetic_energy": "In 56%, F 26%, Ga 19%"}, {"frequency_cm-1": 36, "symmetry": "Bg", "relative_intensity": null, "raman_active": true, "kinetic_energy": "In 100%"}, {"frequency_cm-1": 63, "symmetry": "Au (∥ b)", "relative_intensity": 18, "raman_active": false, "kinetic_energy": "In 54%, F 23%, Ga 23%"}, {"frequency_cm-1": 73, "symmetry": "Bg", "relative_intensity": null, "raman_active": true, "kinetic_energy": "In 98%"}, {"frequency_cm-1": 80, "symmetry": "Ag", "relative_intensity": null, "raman_active": true, "kinetic_energy": "F 59%, In 41%"}, {"frequency_cm-1": 91, "symmetry": "Bu (⊥ b)", "relative_intensity": 31, "raman_active": false, "kinetic_energy": "In 53%, F 37%"}, {"frequency_cm-1": 96, "symmetry": "Ag", "relative_intensity": null, "raman_active": true, "kinetic_energy": "In 52%, F 48%"}, {"frequency_cm-1": 138, "symmetry": "Bg", "relative_intensity": null, "raman_active": true, "kinetic_energy": "F 98%"}, {"frequency_cm-1": 141, "symmetry": "Ag", "relative_intensity": null, "raman_active": true, "kinetic_energy": "F 93%"}, {"frequency_cm-1": 154, "symmetry": "Au (∥ b)", "relative_intensity": 1, "raman_active": false, "kinetic_energy": "F 64%, Ga 36%"}, {"frequency_cm-1": 160, "symmetry": "Bu (⊥ b)", "relative_intensity": 27, "raman_active": false, "kinetic_energy": "F 89%"}, {"frequency_cm-1": 181, "symmetry": "Bu (⊥ b)", "relative_intensity": 17, "raman_active": false, "kinetic_energy": "F 67%, Ga 32%"}, {"frequency_cm-1": 183, "symmetry": "Bg", "relative_intensity": null, "raman_active": true, "kinetic_energy": "F 100%"}, {"frequency_cm-1": 187, "symmetry": "Au (∥ b)", "relative_intensity": 2, "raman_active": false, "kinetic_energy": "F 80%, Ga 20%"}, {"frequency_cm-1": 194, "symmetry": "Ag", "relative_intensity": null, "raman_active": true, "kinetic_energy": "F 100%"}, {"frequency_cm-1": 198, "symmetry": "Au (∥ b)", "relative_intensity": 82, "raman_active": false, "kinetic_energy": "F 53%, Ga 46%"}, {"frequency_cm-1": 207, "symmetry": "Au (∥ b)", "relative_intensity": 12, "raman_active": false, "kinetic_energy": "F 68%, Ga 32%"}, {"frequency_cm-1": 224, "symmetry": "Bu (⊥ b)", "relative_intensity": 44, "raman_active": false, "kinetic_energy": "F 77%, Ga 22%"}, {"frequency_cm-1": 270, "symmetry": "Au (∥ b)", "relative_intensity": 0, "raman_active": false, "kinetic_energy": "F 92%"}, {"frequency_cm-1": 272, "symmetry": "Bu (⊥ b)", "relative_intensity": 4, "raman_active": false, "kinetic_energy": "Ga 56%, F 43%"}, {"frequency_cm-1": 275, "symmetry": "Bg", "relative_intensity": null, "raman_active": true, "kinetic_energy": "F 100%"}, {"frequency_cm-1": 292, "symmetry": "Ag", "relative_intensity": null, "raman_active": true, "kinetic_energy": "F 100%"}, {"frequency_cm-1": 306, "symmetry": "Bg", "relative_intensity": null, "raman_active": true, "kinetic_energy": "F 100%"}, {"frequency_cm-1": 335, "symmetry": "Au (∥ b)", "relative_intensity": 5, "raman_active": false, "kinetic_energy": "Ga 73%, F 27%", "motion": "stretches Ga–F"}, {"frequency_cm-1": 352, "symmetry": "Bu (⊥ b)", "relative_intensity": 51, "raman_active": false, "kinetic_energy": "Ga 59%, F 40%", "motion": "stretches Ga–F"}, {"frequency_cm-1": 362, "symmetry": "Bg", "relative_intensity": null, "raman_active": true, "kinetic_energy": "F 100%", "motion": "stretches Ga–F"}, {"frequency_cm-1": 388, "symmetry": "Ag", "relative_intensity": null, "raman_active": true, "kinetic_energy": "F 100%", "motion": "stretches Ga–F"}, {"frequency_cm-1": 491, "symmetry": "Ag", "relative_intensity": null, "raman_active": true, "kinetic_energy": "F 100%", "motion": "stretches Ga–F"}, {"frequency_cm-1": 493, "symmetry": "Bu (⊥ b)", "relative_intensity": 46, "raman_active": false, "kinetic_energy": "F 92%", "motion": "stretches Ga–F"}, {"frequency_cm-1": 504, "symmetry": "Au (∥ b)", "relative_intensity": 58, "raman_active": false, "kinetic_energy": "F 89%", "motion": "stretches Ga–F"}, {"frequency_cm-1": 519, "symmetry": "Bu (⊥ b)", "relative_intensity": 100, "raman_active": false, "kinetic_energy": "F 71%, Ga 29%", "motion": "stretches Ga–F"}, {"frequency_cm-1": 525, "symmetry": "Au (∥ b)", "relative_intensity": 7, "raman_active": false, "kinetic_energy": "F 74%, Ga 26%", "motion": "stretches Ga–F"}, {"frequency_cm-1": 596, "symmetry": "Bg", "relative_intensity": null, "raman_active": true, "kinetic_energy": "F 100%", "motion": "stretches Ga–F"}]}, "structure": {"cell": {"a": 13.333, "b": 5.036, "c": 5.349, "beta": 108.03}, "sites": [["In", "4e", 0, 0.2327, 0.25], ["Ga", "4c", 0.25, 0.25, 0], ["F", "8f", 0.1131, 0.3744, 0.9171], ["F", "8f", 0.2107, 0.0458, 0.6795]], "relaxed_in": "r²SCAN", "starting_structure": "a calculated one from the Open Quantum Materials Database"}, "ground_state": {"method": "r²SCAN", "program": "dft", "energy_above_hull_meV_per_atom": 0, "magnetic_order": "none"}, "notes_on_the_results": {"notes": ["The second strongest line, at 198 cm⁻¹, is 82% as strong as the strongest, so a small error could make them change places.", "The Born charges, as means over directions and each element's atoms, are 1.98 for In, 3.40 for Ga and −1.34 for F. A line's dipole needn't follow from the mean Born charges, since their principal values run from −1.98 to −0.82 for F.", "The polar mode at 14 cm⁻¹ is so soft that a small error in the forces would move it far.", "The lowest vibration at Γ, at 14 cm⁻¹, is too near zero to tell whether the crystal would distort."]}, "run_times": {"this_property": ["r²SCAN DFPT Γ-point phonons, permittivity and Born charges with their ground state (12 atoms, 100 k-points, further k-points of its own for the field's response): 59 s on 16 vCPUs (Intel Xeon)."]}}